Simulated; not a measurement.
{"formula": "Y2Pd2Ag3", "space_group": "C2/m", "property": "relaxed structure and formation energy", "method": {"name": "r²SCAN", "program": "dft", "known_error": "On alloys and other crystals with few anions or none in our tests, it missed measured formation enthalpies by 0.05 eV per atom and volumes by 1.5% on average. Its competing phases and elements may have used any of our builds. Put on one zero, their energies agreed within 0.13 meV per atom in nine of ten, but about one magnetic run in fifty ended in another state."}, "notes": ["A learned potential took the relaxation's first steps, and DFT finished it. No distortion of lower symmetry was looked for, except any that an order of spins or orbitals brings, so the crystal may be unstable against one.", "The hull is built from a list of measured and predicted phases of these elements, in the same method. Most of those were relaxed by a learned potential and then loosely by DFT, which in a few left the potential's cell as it was.", "In our tests the cohesive energies of 22 transition metals missed by 0.4 eV per atom on average, and a compound carries its elements' errors in proportion.", "The states at the Fermi level are averaged over about 0.1 eV.", "A label such as Ag1 counts that element's sites, in the structure's order.", "The formation energy is relative to hcp Y (ferromagnetic in r²SCAN, unlike the real metal; the moments lower that metal by about 40 meV per Y atom), fcc Pd (ferromagnetic in r²SCAN, unlike the real metal; the moments lower that metal by about 10 meV per Pd atom) and fcc Ag.", "Our list of phases has no other structure of this formula, so none was compared."], "structure": {"cell": {"a": 9.858, "b": 4.063, "c": 7.111, "beta": 95.86}, "sites": [["Y", "4i", 0.3826, 0, 0.6679], ["Pd", "4i", 0.0965, 0, 0.6451], ["Ag", "2a", 0, 0, 0], ["Ag", "4i", 0.3065, 0, 0.1155]], "relaxed_in": "r²SCAN", "before_relaxation": {"source": "a calculated one from the Alexandria database", "space_group": "C2/m", "cell": {"a": 9.953, "b": 4.134, "c": 7.088, "beta": 95.31}, "sites": [["Y", "4i", 0.3839, 0, 0.6699], ["Pd", "4i", 0.0978, 0, 0.6421], ["Ag", "2a", 0, 0, 0], ["Ag", "4i", 0.3062, 0, 0.1178]]}}, "values": {"formation_energy_eV_per_atom": -0.526, "energy_above_hull_meV_per_atom": 30, "cohesive_energy_eV_per_atom": 4.11, "band_gap_eV": 0.0, "states_at_fermi_level_per_eV_per_atom": 0.43, "unenhanced_sommerfeld_coefficient_mJ_per_K2_per_mol_of_atoms": 1.01, "density_g_per_cm3": 8.37, "volume_Å3_per_atom": 20.24, "magnetic_order": "none", "dimensions_of_bonding": 3, "is_polar": false, "nearest_neighbours_Å": {"Pd–Pd": 2.66, "Pd–Ag": 2.76, "Y–Pd": 2.81}, "neighbours": {"Y": "5 Pd (1 at 2.81, 2 at 2.94 and 2 at 3.04 Å), 6 Ag at 3.24 to 3.34 Å and 1 Y at 3.49 Å", "Pd": "1 Pd at 2.66 Å, 3 Ag (2 at 2.76 and 1 at 2.79 Å) and 5 Y (1 at 2.81, 2 at 2.94 and 2 at 3.04 Å)", "Ag1": "2 Pd at 2.79 Å, 6 Ag (4 at 2.96 and 2 at 3.05 Å) and 4 Y at 3.24 Å [cuboctahedron]", "Ag2": "2 Pd at 2.76 Å, 5 Ag (2 at 2.77, 2 at 2.96 and 1 at 3.05 Å) and 4 Y (2 at 3.25, 1 at 3.29 and 1 at 3.34 Å)"}, "lowest_mixture_of_other_formulas": [{"formula": "YPdAg", "space_group": "Cmcm", "share_of_atoms": 0.548, "formation_energy_eV_per_atom": -0.641, "structure_is_from": "Alexandria"}, {"formula": "Y14Ag51", "space_group": "P-6", "share_of_atoms": 0.287, "formation_energy_eV_per_atom": -0.239, "structure_is_from": "the Materials Project"}, {"formula": "Y2Pd5Ag", "space_group": "Pbam", "share_of_atoms": 0.165, "formation_energy_eV_per_atom": -0.826, "structure_is_by_analogy": true}], "energy_above_that_mixture_meV_per_atom": 30}, "notes_on_the_results": {"notes": ["No lower state came from starting with parallel or opposed spins."]}, "run_times": {"relaxation_and_ground_state": ["The learned potential PET-MAD, first guess at the structure, which DFT may not use (7 atoms): 13 s on 4 vCPUs (AMD EPYC).", "r²SCAN single point, 10 runs (7 atoms): from 11 s (240 k-points, light settings) to 26 s (225 k-points, spin-polarised, light settings) on 4 vCPUs (AMD EPYC), summing to 2.7 min.", "r²SCAN single point, 5 runs: from 11 s (7 atoms, 750 k-points) to 20 s (14 atoms, 120 k-points, spin-polarised, light settings) on 16 vCPUs (AMD EPYC), summing to 71 s.", "r²SCAN relaxation, 2 runs (7 atoms): 12 s (288 k-points, 6 steps) and 22 s (750 k-points, 4 steps) on 16 vCPUs (AMD EPYC).", "r²SCAN single point with band energies (7 atoms, 320 k-points, bands at 451 k-points): 12 s on 16 vCPUs (AMD EPYC).", "Together these used 43 vCPU-minutes."]}}